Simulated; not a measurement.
{"formula": "Mg2HgTe3", "space_group": "Cc", "property": "spin–orbit splittings at the band edges", "method": {"name": "r²SCAN with spin–orbit coupling", "program": "dft", "known_error": "In our tests on 11 semiconductors with no atom heavier than tellurium, r²SCAN's split-off energies were typically 5% under the measured ones (in Carrier and Wei, arXiv:cond-mat/0403409), while its gaps are usually too narrow, and its spin splittings have had only one test against measurement (Sakano et al., arXiv:1205.3005)."}, "notes": ["The bands, and so the gap, were made self-consistent with spin–orbit coupling, with no atom moved.", "The remaining notes are on the crystal's structure and ground state.", "The gap in r²SCAN+rVV10 is typically 20 to 30% too narrow, by our tests.", "With spin–orbit coupling a gap in r²SCAN+rVV10 is usually too narrow, so it needn't be nearer the real one than the gap without."], "structure": {"cell": {"a": 7.917, "b": 13.709, "c": 7.936, "beta": 109.59}, "sites": [["Mg", "4a", 0, 0.0827, 0], ["Mg", "4a", 0.0044, 0.2496, 0.5006], ["Hg", "4a", 0.0025, 0.4159, 0.9991], ["Te", "4a", 0.3739, 0.0854, 0.1207], ["Te", "4a", 0.3771, 0.253, 0.6286], ["Te", "4a", 0.3832, 0.4161, 0.128]], "relaxed_in": "r²SCAN+rVV10", "starting_structure": "a calculated one from the Alexandria database"}, "values": {"r²SCAN_gap_without_the_coupling_eV": 1.75, "r²SCAN_gap_with_the_coupling_eV": 1.51, "valence_top_at": "Γ", "conduction_bottom_at": "Γ", "valence_spin_splitting_meV": 0, "valence_spin_splitting_coefficient_α_eV_Å": 0.1, "conduction_spin_splitting_meV": 0, "conduction_spin_splitting_coefficient_α_eV_Å": 0.1}, "ground_state": {"method": "r²SCAN+rVV10", "program": "dft", "energy_above_hull_meV_per_atom": 12, "magnetic_order": "none"}, "notes_on_the_results": {"notes": ["Without the coupling, the valence edge at Γ has three levels within 28 meV. With it, the second pair of levels there lies 16 meV lower than the first, and the third 602 meV lower. The closest fit to one threefold level has a split-off energy of 594 meV. That doesn't count as a value, since without the coupling another level lies 568 meV lower, and the coupling here may be strong enough to mingle the two.", "Without the coupling, the conduction edge isn't a threefold level that lies clear of the other bands, so it gets no split-off energy.", "Spins at the valence edge: the band's two branches lie within 1 meV of each other. Near Γ they part by 2αk, with a linear coefficient α of 0.10 eV Å roughly along [2 0 −1] and next to nothing across it. The spins keep mostly to one axis, along [0 1 0]. Their component along it makes up 100% of their squared length, with each direction of k weighted by its splitting squared. But the spin–orbit field that splits the branches keeps less to one axis than the spins do, since they follow it more fully along some axes than along others. The field's share, which is the largest α² over the sum of α² along α's three principal axes, is 96%, and counts as the overall share. Rashba's pattern makes up 48% of the spins' squared length, with the same weights.", "Spins at the conduction edge: the band's two branches lie within 1 meV of each other. Near Γ they part by 2αk, with a linear coefficient α of 0.10 eV Å roughly along [3 0 1] and next to nothing across it. The spins keep mostly to one axis, along [0 1 0]. Their component along it makes up 95% of their squared length, with each direction of k weighted by its splitting squared. Rashba's pattern makes up 31% of the spins' squared length, with the same weights."]}, "run_times": {"this_property": ["r²SCAN single point, 2 runs (12 atoms): 13 s (3×3×3 k-mesh) and 30 s (96 k-points) on 4 vCPUs (AMD EPYC).", "r²SCAN single point with band energies (12 atoms, 3×3×3 k-mesh, bands at 80 k-points): 18 s on 16 vCPUs (AMD EPYC).", "r²SCAN single point with band energies, 3 runs (12 atoms, 3×3×3 k-mesh): from 15 s (bands at 8 k-points) to 20 s (bands at 19 k-points) on 4 vCPUs (AMD EPYC), summing to 51 s.", "r²SCAN+SOC single point with band energies (12 atoms, 3×3×3 k-mesh, with a search for the band edges over many further k-points): 61 s on 16 vCPUs (AMD EPYC).", "Together these used 27 vCPU-minutes."]}}